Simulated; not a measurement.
{"formula": "VCo4Ga3", "space_group": "I4/mmm", "property": "relaxed structure and formation energy", "method": {"name": "r²SCAN", "program": "dft", "known_error": "On magnetic metals in our tests, it missed measured formation enthalpies by 0.08 eV per atom and volumes by 2% on average. Its competing phases and elements may have used any of our builds. Put on one zero, their energies agreed within 0.13 meV per atom in nine of ten, but about one magnetic run in fifty ended in another state."}, "notes": ["A learned potential took the relaxation's first steps, and DFT finished it. No distortion of lower symmetry was looked for, except any that an order of spins or orbitals brings, so the crystal may be unstable against one.", "The hull is built from a list of measured and predicted phases of these elements, in the same method. Most of those were relaxed by a learned potential and then loosely by DFT, which in a few left the potential's cell as it was.", "In our tests the cohesive energies of 22 transition metals missed by 0.4 eV per atom on average, and a compound carries its elements' errors in proportion.", "The states at the Fermi level are averaged over about 0.1 eV.", "A label such as Ga1 counts that element's sites, in the structure's order.", "The formation energy is relative to bcc V, ferromagnetic fcc Co (lower in r²SCAN than its usual form) and α-Ga.", "Our list of phases has no other structure of this formula, so none was compared.", "r²SCAN puts the magnetic metals Cr, Fe and Co too low in energy beside many of their compounds, so one that has been made can seem unstable, most of all where that element is among its competing phases. In our tests, the formation energies of CoSb, Co₂P, Zr₂Co, HfCo₂, FeGe, FeSi and Cr₃Si lay about 0.1 to 0.2 eV per atom above measured ones, but those of Pt's alloys with Cr or Fe (CrPt₃, FePt, FePt₃ and Fe₃Pt) lay about as far below.", "r²SCAN can give a metal moments that are too large, or that the real one lacks, and can choose the wrong order."], "caution": "Some of these results are doubtful; see the notes after them.", "structure": {"cell": {"a": 4.069, "c": 11.347}, "sites": [["V", "2a", 0, 0, 0], ["Co", "8g", 0, 0.5, 0.1222], ["Ga", "2b", 0, 0, 0.5], ["Ga", "4e", 0, 0, 0.2473]], "relaxed_in": "r²SCAN", "before_relaxation": {"source": "a calculated one from the Alexandria database", "space_group": "I4/mmm", "cell": {"a": 4.072, "c": 11.543}, "sites": [["V", "2a", 0, 0, 0], ["Co", "8g", 0, 0.5, 0.1229], ["Ga", "2b", 0, 0, 0.5], ["Ga", "4e", 0, 0, 0.2478]]}}, "values": {"formation_energy_eV_per_atom": -0.248, "energy_above_hull_meV_per_atom": 5, "cohesive_energy_eV_per_atom": 4.26, "band_gap_eV": 0.0, "states_at_fermi_level_per_eV_per_atom": 0.48, "unenhanced_sommerfeld_coefficient_mJ_per_K2_per_mol_of_atoms": 1.13, "density_g_per_cm3": 8.77, "volume_Å3_per_atom": 11.74, "magnetic_order": "antiferromagnetic", "kind_of_order_is_decided_in_this_method": false, "net_moment_μB_per_formula_unit": 0.0, "dimensions_of_bonding": 3, "is_polar": false, "nearest_neighbours_Å": {"Co–Ga": 2.46, "V–Co": 2.46}, "neighbours": {"V": "8 Co at 2.46 Å and 6 Ga (2 at 2.81 and 4 at 2.88 Å)", "Co": "2 V at 2.46 Å, 6 Ga (2 at 2.46, 2 at 2.48 and 2 at 2.52 Å) and 6 Co (1 at 2.77, 4 at 2.88 and 1 at 2.90 Å)", "Ga1": "8 Co at 2.46 Å, 2 Ga at 2.87 Å and 4 V at 2.88 Å", "Ga2": "8 Co (4 at 2.48 and 4 at 2.52 Å), 1 V at 2.81 Å and 5 Ga (1 at 2.87 and 4 at 2.88 Å)"}, "lowest_mixture_of_other_formulas": [{"formula": "CoGa", "space_group": "Pm-3m", "share_of_atoms": 0.5, "formation_energy_eV_per_atom": -0.189, "structure_is_from": "the Materials Project"}, {"formula": "Co2VGa", "space_group": "Fm-3m", "share_of_atoms": 0.5, "formation_energy_eV_per_atom": -0.318, "structure_is_from": "the Materials Project"}], "energy_above_that_mixture_meV_per_atom": 5}, "notes_on_the_results": {"notes": ["The relaxed crystal is itself among the listed phases, one from Alexandria.", "The magnetic order is undecided, since the lowest states are too close to rank with confidence."]}, "run_times": {"relaxation_and_ground_state": ["The learned potential PET-OMat, first guess at the structure, which DFT may not use (8 atoms): 9 s on 4 vCPUs (AMD EPYC).", "r²SCAN single point, 2 runs (spin-polarised): 7 s (8 atoms, 100 k-points) and 3.7 min (16 atoms, 196 k-points, light settings) on 4 vCPUs (AMD EPYC).", "r²SCAN relaxation (8 atoms, 400 k-points, spin-polarised, 5 steps): 7 s on 16 vCPUs (AMD EPYC).", "r²SCAN single point, 12 runs: from 6 s (8 atoms, 400 k-points, light settings) to 31 s (8 atoms, 864 k-points, spin-polarised) on 4 vCPUs (AMD EPYC), summing to 3.1 min.", "r²SCAN single point, 7 runs (spin-polarised): from 11 s (16 atoms, 200 k-points, light settings) to 42 s (32 atoms, 108 k-points, light settings) on 16 vCPUs, summing to 2.5 min.", "r²SCAN single point (8 atoms, 864 k-points, spin-polarised): 13 s on 4 vCPUs (Intel Xeon 6975P-C).", "r²SCAN relaxation, 4 runs (spin-polarised): from 18 s (8 atoms, 400 k-points, 6 steps) to 30 s (16 atoms, 432 k-points, 5 steps) on 16 vCPUs (AMD EPYC), summing to 94 s.", "r²SCAN single point with band energies (16 atoms, 432 k-points, bands at 115 k-points, spin-polarised): 19 s on 16 vCPUs (AMD EPYC).", "Together these used 1.7 vCPU-hours."]}}